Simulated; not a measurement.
{"formula": "BaPm2PtO5", "space_group": "P4/mbm", "property": "relaxed structure and formation energy", "method": {"name": "r²SCAN", "program": "our DFT code", "known_error": "On compounds of trivalent lanthanides with 4f in the core in our tests, it missed measured volumes by 1.5% and five formation enthalpies by 0.1 eV per atom on average. Its competing phases and elements may have used any of our builds. Put on one zero, their energies agreed within 0.13 meV per atom in nine of ten, but about one magnetic run in fifty ended in another state."}, "notes": ["A learned potential took the relaxation's first steps, and DFT finished it. No distortion of lower symmetry was looked for, except any that an order of spins or orbitals brings, so the crystal may be unstable against one.", "The values with spin–orbit coupling rest on a further run, with no atom moved. All the others leave it out.", "The hull is built from a list of measured and predicted phases of these elements, in the same method. Most of those were relaxed by a learned potential and then loosely by DFT, which in a few left the potential's cell as it was.", "The density takes Pm's mass number as 145.", "A label such as O1 counts that element's sites, in the structure's order.", "The formation energy is relative to bcc Ba, double hcp Pm, fcc Pt and O₂ molecules.", "Our list of phases has no other structure of this formula, so none was compared.", "Pm is calculated as trivalent, with its 4f electrons held in the core, so their moment and levels are left out. Its PAW file is pslibrary's, regenerated with an added f projector that was set by agreement with VASP.", "Holding 4f in the core leaves false steps in formation energy from one lanthanide to the next. In our tests against measurement, and relative to La₂O₃, the sesquioxides in plain r²SCAN are bound too weakly by 0.4 eV for each Pr, 0.25 for Nd and 0.1 for Sm, and too strongly by up to 0.1 for Tb to Er and 0.2 for Tm. Gd's and Lu's, with 4f in the valence, are 0.15 and 0.2 too weak on that scale. The steps are smaller in alloys. The energy above the hull mostly cancels these steps. A frozen 4f shell overstates the lanthanides' contraction. In our r²SCAN tests against measured cells, insulators' volumes were typically 2% too large with Pr or Nd and 1 to 2% too small with Dy to Tm, against 0.5% too large with Y, La or Lu.", "Promethium has no stable isotope, so this crystal is radioactive.", "The gap in r²SCAN is usually too narrow, but the 4f levels that are left out, above all Pr's and Tb's, can really lie inside a wide gap, and make the real one narrower still.", "With spin–orbit coupling a gap in r²SCAN is usually too narrow, so it needn't be nearer the real one than the gap without.", "Its values with spin–orbit coupling are our DFT code's without it, plus the changes that VASP finds in r²SCAN, since our DFT code can't add it with our PAW files that hold 4f electrons in the core."], "structure": {"cell": {"a": 6.73, "c": 5.926}, "sites": [["Ba", "2a", 0, 0, 0], ["Pm", "4h", 0.1733, 0.6733, 0.5], ["Pt", "2d", 0, 0.5, 0], ["O", "2b", 0, 0, 0.5], ["O", "8k", 0.3603, 0.8603, 0.2543]], "relaxed_in": "r²SCAN", "before_relaxation": {"source": "a guess, made by putting other elements into another crystal's structure, and relaxing or resizing it with learned potentials", "space_group": "P4/mbm", "cell": {"a": 6.718, "c": 5.953}, "sites": [["Ba", "2a", 0, 0, 0], ["Pm", "4h", 0.1752, 0.6752, 0.5], ["Pt", "2d", 0, 0.5, 0], ["O", "2b", 0, 0, 0.5], ["O", "8k", 0.3612, 0.8612, 0.2556]]}}, "values": {"formation_energy_eV_per_atom": -2.895, "energy_above_hull_meV_per_atom": 0, "band_gap_eV": 2.88, "gap_is_direct": false, "least_direct_gap_eV": 3.06, "density_g_per_cm3": 8.69, "volume_Å3_per_atom": 14.91, "magnetic_order_without_4f_moments": "none", "formation_energy_with_spin_orbit_eV_per_atom": -2.886, "band_gap_with_spin_orbit_eV": 2.75, "least_direct_gap_with_spin_orbit_eV": 2.91, "dimensions_of_bonding": 3, "is_polar": false, "nearest_neighbours_Å": {"Pt–O": 2.01, "Pm–O": 2.3, "Ba–O": 2.96}, "neighbours": {"Ba": "10 O (2 at 2.96 and 8 at 3.01 Å)", "Pm": "8 O (2 at 2.30, 2 at 2.49 and 4 at 2.57 Å)", "Pt": "4 O at 2.01 Å [PtO₄ square, angles 83 to 97°]", "O1": "4 Pm at 2.49 Å and 2 Ba at 2.96 Å", "O2": "1 Pt at 2.01 Å, 3 Pm (1 at 2.30 and 2 at 2.57 Å) and 2 Ba at 3.01 Å"}, "shortest_distances_of_other_pairs_Å": {"Pm–Pm": 3.3, "Ba–Pt": 3.36, "Pm–Pt": 3.39, "Ba–Pm": 3.87}, "lowest_mixture_of_other_formulas": [{"formula": "Pm2O3", "space_group": "Ia-3", "share_of_atoms": 0.556, "formation_energy_eV_per_atom": -3.675, "structure_is_from": "the Materials Project"}, {"formula": "Ba4Pt3O9", "space_group": "P1", "share_of_atoms": 0.296, "formation_energy_eV_per_atom": -1.93, "structure_is_from": "the Materials Project"}, {"formula": "Ba2PtO3", "space_group": "Immm", "share_of_atoms": 0.111, "formation_energy_eV_per_atom": -2.184, "structure_is_by_analogy": true}, {"formula": "Pt", "share_of_atoms": 0.037}], "energy_above_that_mixture_meV_per_atom": -39}, "notes_on_the_results": {"notes": ["Through its 10 O, Ba shares faces with 8 Pm, edges with 4 Ba and 4 Pt, and corners with 2 Ba and 8 Pm. Through its 8 O, Pm shares faces with 4 Ba and 5 Pm, edges with 2 Pt, and corners with 4 Ba, 2 Pm and 2 Pt. Through its 4 O, Pt shares edges with 4 Ba and 4 Pm, and corners with 4 Pm.", "The relaxed crystal is itself among the listed phases, one built by analogy with a form of BaSm₂PtO₅.", "No moments survive from a start with parallel spins.", "The band gap is indirect, from Z to M. The least direct gap lies at M.", "In VASP's r²SCAN, the gap with spin–orbit coupling is 2.76 eV, against 2.90 eV without it. Its band edges weren't searched for again with spin–orbit coupling, so its gap with that may be too wide."]}, "run_times": {"relaxation_and_ground_state": ["The learned potential PET-OMat, first guess at the structure, which DFT may not use (18 atoms): 10 s on 4 vCPUs (Intel Xeon).", "Our DFT code, r²SCAN single point, 2 runs (18 atoms): 25 s (144 k-points) and 27 s (36 k-points, spin-polarised) on 4 vCPUs (Intel Xeon).", "Our DFT code, r²SCAN relaxation (18 atoms, 36 k-points, 6 steps): 19 s on 4 vCPUs (Intel Xeon).", "Our DFT code, r²SCAN single point with band energies, 3 runs (18 atoms, 36 k-points): from 28 s (bands at 23 k-points) to 44 s (bands at 43 k-points) on 4 vCPUs (Intel Xeon), summing to 1.7 min."]}}